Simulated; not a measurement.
{"formula": "Sb2S3", "space_group": "C2/m", "property": "self-trapping of a carrier as a small polaron", "of": {"carrier": "electron"}, "method": {"name": "r²SCAN+rVV10 supercell at one k-point, searched from several distortions in PBEsol, with the carrier's self-interaction avoided by taking its energy from an orbital of the distorted, neutral cell and its forces from a run with a twentieth of it, and corrected for the cell's size", "program": "VASP 6.6.1, with our DFT code for the permittivities, and pydefect 0.10.1 for the correction", "known_error": "In 34 cases in oxides and halides, of which only three were free holes, it agreed with measurement on whether a carrier traps itself."}, "notes": ["A starting distortion around a single atom was calculated for Sb, and for no other element.", "The values leave out spin–orbit coupling.", "The remaining notes are on the crystal's structure and ground state.", "The gap in r²SCAN+rVV10 is typically 20 to 30% too narrow, by our tests."], "caution": "The crystal's structure or ground state is in some doubt; see the notes after the results.", "structure": {"cell": {"a": 14.374, "b": 3.793, "c": 9.482, "beta": 97.82}, "sites": [["Sb", "4i", 0.0068, 0, 0.2928], ["Sb", "4i", 0.2461, 0, 0.6832], ["S", "4i", 0.1509, 0, 0.1715], ["S", "4i", 0.3533, 0, 0.5034], ["S", "4i", 0.4301, 0, 0.1468]], "relaxed_in": "r²SCAN+rVV10", "starting_structure": "a guess, made by putting other elements into another crystal's structure, and relaxing or resizing it with learned potentials"}, "values": {"trapping_energy_eV": 0.0}, "ground_state": {"method": "r²SCAN+rVV10", "program": "our DFT code", "energy_above_hull_meV_per_atom": 41, "magnetic_order": "none"}, "notes_on_the_results": {"notes": ["The supercell has 50 atoms, and its images lie 9.5 Å apart. In that cell, at one mean-value k-point, away from Γ, VASP relaxed four starting distortions with PBEsol, in which none bound the electron, and then the likeliest of them with r²SCAN+rVV10. In r²SCAN+rVV10, at that k-point, the undistorted cell's lowest empty orbital is 58% on Sb and 42% on S, counting only what lies within spheres about the atoms, which would miss much of it if it is s-like. The electron's level is the energy of the lowest empty orbital of the distorted, neutral cell.", "A localised electron is only metastable, and costs 0.08 eV more than a free one at the conduction-band bottom. So the trapping energy is given as 0, though that cost is within this method's error. Its level lies 0.59 eV below that edge, and the distortion costs 0.67 eV.", "The carrier is shared by two Sb, which close from 3.64 to 3.17 Å and hold 28% and 13% of its orbital. Three other bonds of 2.50 to 2.66 Å, each between one S and one Sb, lengthen by between 0.18 and 0.39 Å.", "These energies already include pydefect's correction for the cell's small size, mostly for the ions' polarisation beyond it. It lowers the electron's energy by 0.14 eV and deepens its level by 0.25 eV, but those parts depend on the supercell, and only the totals belong to the crystal. The correction uses a high-frequency permittivity of 6.1 to 12.4 by axis, and a static permittivity of 7 to 92 by axis.", "The remaining notes are on the crystal's structure and ground state.", "Started from a learned potential's guess instead, DFT relaxes the crystal into another form, with space group C2/m and 24.91 Å³ per atom, which is 13 meV per atom lower.", "The crystal lies 41 meV per atom above another structure of this formula, one from the Materials Project in space group Pnma."]}, "run_times": {"this_property": ["Our DFT code, r²SCAN single point, 2 runs (10 atoms): 8 s (40 k-points) and 14 s (144 k-points) on 4 vCPUs (AMD EPYC).", "Our DFT code, r²SCAN single point with band energies (10 atoms, 40 k-points, bands at 98 k-points): 8 s on 16 vCPUs (AMD EPYC).", "Our DFT code, r²SCAN single point with band energies, 3 runs (10 atoms, 40 k-points): from 8 s (bands at 10 k-points) to 13 s (bands at 65 k-points) on 4 vCPUs (AMD EPYC), summing to 34 s.", "Our DFT code, r²SCAN DFPT Γ-point phonons, permittivity and Born charges with their ground state (10 atoms, 108 k-points, further k-points of its own for the field's response): 50 s on 16 vCPUs (AMD EPYC).", "Our DFT code, r²SCAN DFPT Γ-point phonons with their ground state (10 atoms, 432 k-points): 79 s on 16 vCPUs (AMD EPYC).", "pydefect, finite-size charge corrections: 9 s on 4 vCPUs (AMD EPYC)."]}}